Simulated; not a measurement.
{"formula": "Y3CuGa3", "space_group": "C2/m", "property": "relaxed structure and formation energy", "method": {"name": "r²SCAN", "program": "dft", "known_error": "On alloys and other crystals with few anions or none in our tests, it missed measured formation enthalpies by 0.05 eV per atom and volumes by 1.5% on average. Its competing phases and elements may have used any of our builds. Put on one zero, their energies agreed within 0.13 meV per atom in nine of ten, but about one magnetic run in fifty ended in another state."}, "notes": ["A learned potential took the relaxation's first steps, and DFT finished it. No distortion of lower symmetry was looked for, except any that an order of spins or orbitals brings, so the crystal may be unstable against one.", "The hull is built from a list of measured and predicted phases of these elements, in the same method. Most of those were relaxed by a learned potential and then loosely by DFT, which in a few left the potential's cell as it was.", "In our tests the cohesive energies of 22 transition metals missed by 0.4 eV per atom on average, and a compound carries its elements' errors in proportion.", "The states at the Fermi level are averaged over about 0.1 eV.", "A label such as Y1 counts that element's sites, in the structure's order.", "The formation energy is relative to hcp Y (ferromagnetic in r²SCAN, unlike the real metal; the moments lower that metal by about 40 meV per Y atom), fcc Cu and α-Ga.", "Our list of phases has no other structure of this formula, so none was compared."], "structure": {"cell": {"a": 10.571, "b": 4.327, "c": 14.209, "beta": 110.72}, "sites": [["Y", "4i", 0.0454, 0, 0.3858], ["Y", "4i", 0.1014, 0, 0.9223], ["Y", "4i", 0.2456, 0, 0.2289], ["Cu", "4i", 0.2488, 0, 0.6068], ["Ga", "4i", 0.3657, 0, 0.4557], ["Ga", "4i", 0.3888, 0, 0.924], ["Ga", "4i", 0.4619, 0, 0.7662]], "relaxed_in": "r²SCAN", "before_relaxation": {"source": "a calculated one from the Alexandria database", "space_group": "C2/m", "cell": {"a": 10.654, "b": 4.343, "c": 14.253, "beta": 110.61}, "sites": [["Y", "4i", 0.0418, 0, 0.3845], ["Y", "4i", 0.1023, 0, 0.9225], ["Y", "4i", 0.2456, 0, 0.228], ["Cu", "4i", 0.2505, 0, 0.6063], ["Ga", "4i", 0.3651, 0, 0.4561], ["Ga", "4i", 0.3879, 0, 0.9241], ["Ga", "4i", 0.4633, 0, 0.7663]]}}, "values": {"formation_energy_eV_per_atom": -0.67, "energy_above_hull_meV_per_atom": 15, "cohesive_energy_eV_per_atom": 4.21, "band_gap_eV": 0.0, "states_at_fermi_level_per_eV_per_atom": 0.45, "unenhanced_sommerfeld_coefficient_mJ_per_K2_per_mol_of_atoms": 1.07, "density_g_per_cm3": 5.89, "volume_Å3_per_atom": 21.71, "magnetic_order": "none", "dimensions_of_bonding": 3, "is_polar": false, "nearest_neighbours_Å": {"Cu–Ga": 2.48, "Ga–Ga": 2.57, "Y–Ga": 3.02}, "neighbours": {"Y1": "7 Ga at 3.02 to 3.26 Å, 4 Cu (2 at 3.04, 1 at 3.12 and 1 at 3.15 Å) and 4 Y (1 at 3.58, 1 at 3.70 and 2 at 3.83 Å)", "Y2": "7 Ga at 3.03 to 3.13 Å and 6 Y at 3.53 to 3.81 Å", "Y3": "6 Ga at 3.02 to 3.10 Å, 2 Cu at 3.17 Å and 6 Y at 3.53 to 3.83 Å", "Cu": "4 Ga (2 at 2.48, 1 at 2.57 and 1 at 2.83 Å) and 6 Y at 3.04 to 3.17 Å", "Ga1": "3 Cu (2 at 2.48 and 1 at 2.83 Å), 1 Ga at 2.67 Å and 6 Y (3 at 3.02, 1 at 3.17 and 2 at 3.26 Å)", "Ga2": "2 Ga at 2.57 and 2.62 Å (105° apart) and 7 Y at 3.03 to 3.13 Å", "Ga3": "1 Cu at 2.57 Å, 1 Ga at 2.62 Å (Cu–Ga–Ga 109°) and 7 Y at 3.04 to 3.10 Å"}, "shortest_distances_of_other_pairs_Å": {"Cu–Cu": 3.74}, "lowest_mixture_of_other_formulas": [{"formula": "YGa", "space_group": "Cmcm", "share_of_atoms": 0.571, "formation_energy_eV_per_atom": -0.764, "structure_is_from": "the Materials Project"}, {"formula": "YCuGa", "space_group": "Pnma", "share_of_atoms": 0.429, "formation_energy_eV_per_atom": -0.58, "structure_is_from": "Alexandria"}], "energy_above_that_mixture_meV_per_atom": 15}, "notes_on_the_results": {"notes": ["The relaxed crystal is itself among the listed phases, one from Alexandria.", "No lower state came from starting with parallel or opposed spins."]}, "run_times": {"relaxation_and_ground_state": ["The learned potential PET-MAD, first guess at the structure, which DFT may not use (14 atoms): 12 s on 4 vCPUs (AMD EPYC).", "r²SCAN single point, 3 runs (14 atoms): from 14 s (120 k-points, light settings) to 37 s (36 k-points, spin-polarised) on 4 vCPUs (AMD EPYC), summing to 72 s.", "r²SCAN single point, 9 runs: from 14 s (14 atoms, 288 k-points) to 38 s (28 atoms, 60 k-points, spin-polarised, light settings) on 16 vCPUs (AMD EPYC), summing to 3.5 min.", "r²SCAN relaxation (14 atoms, 144 k-points, 5 steps): 19 s on 16 vCPUs (AMD EPYC).", "r²SCAN single point with band energies (14 atoms, 144 k-points, bands at 236 k-points): 25 s on 16 vCPUs (AMD EPYC).", "Together these used 74 vCPU-minutes."]}}